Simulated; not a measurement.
{"formula": "AgCu2PS4", "space_group": "I-42m", "property": "point defect", "of": {"defect": "interstitial H"}, "method": {"name": "r²SCAN supercell at one k-point, searched from several starting structures in PBEsol, corrected for its size, and set against HSE06's band edges", "program": "VASP 6.6.1, with our DFT code for the band edges and the permittivity, and pydefect 0.10.1 for the correction", "known_error": "Hydrogen's levels were 0.07 eV from measured ones on average in eight semiconductors; formation energies were 0.5 eV off for Schottky and Frenkel pairs, nearly all in halides, and a like calculation of neutral oxygen vacancies was 0.8 eV off."}, "notes": ["Charges from +1 to −3 were calculated, in a supercell of 48 atoms whose images lie 10.0 Å apart. There, at one mean-value k-point, away from Γ, VASP relaxed 19 defect structures with PBEsol, and then, with r²SCAN, the best at each charge that the defect held. A relaxation stops, often at its first step in the second functional, once it is predicted to gain under 4 meV more in the first or 8 meV in the second, and that gain is counted. One that runs out of steps may have up to 50 meV left. The size correction (after Kumagai and Oba) uses a static permittivity of 9.8 to 10.0 by axis.", "H₂ is taken as no richer than at 1000 K and 1 bar, and all else is at 0 K. Steam and hydrogen's other gaseous compounds are counted only as solids at 0 K, so in a crystal that hydrogen reduces easily the true formation energy is higher.", "Only its likeliest places were calculated, so a lower one may have been missed. Only the nearest neighbours are listed, so longer bonds may be left out. HSE06 often makes so wide a gap too narrow, by a few tenths of an eV or, in the widest, by over 2 eV, so levels may lie further from one edge or both than is given, and one just inside the true gap may be missed. The edges' error also passes into the formation energies of charged states, and of those with a shallow or localised carrier.", "The remaining notes are on the crystal's structure and ground state.", "r²SCAN puts Cu's and Ag's filled d levels too high, so such a compound's gap is typically 0.6 to 1.1 eV too narrow, and can close."], "caution": "Some of these results are doubtful; see the notes after them.", "values": {"host_band_gap_eV": 2.53, "stable_charges": [1, -1], "transition_levels": [{"charges": "+1/-1", "above_valence_band_eV": 1.26, "below_conduction_band_eV": 1.27}], "formation_energy_with_fermi_level_at_valence_band_top_eV": {"+1": 0.7, "0": 2.39, "-1": 3.23, "-2": 5.94, "-3": 8.68}, "formation_energy_with_fermi_level_in_mid_gap_eV": 1.96, "growth_for_these_energies": {"favours_the_defect": "most", "chemical_potentials_from_elements_at_0_K_eV": {"H": -0.71}, "in_equilibrium_with": ["H₂ gas at 1000 K and 1 bar"]}, "capture_of_a_carrier": {"charge_before": 0, "captures": "hole", "zero_phonon_line_eV": 1.69, "relaxation_energy_eV": 0.53, "mean_phonon_energy_meV": 23, "huang_rhys_factor": 22.8, "classical_barrier_to_nonradiative_capture_eV": 0.64, "emission_peak_if_radiative_eV": 1.16, "emission_width_at_300_K_eV": 0.4}}, "structure": {"cell": {"a": 5.503, "c": 9.73}, "sites": [["Ag", "2a", 0, 0, 0], ["Cu", "4d", 0, 0.5, 0.25], ["P", "2b", 0, 0, 0.5], ["S", "8i", 0.2139, 0.2139, 0.3722]], "relaxed_in": "r²SCAN", "starting_structure": "a calculated one from the Alexandria database"}, "ground_state": {"method": "r²SCAN", "program": "our DFT code", "energy_above_hull_meV_per_atom": 0, "magnetic_order": "none"}, "notes_on_the_results": {"notes": ["Aligned by the mean electrostatic potential, HSE06's valence-band top lies 0.70 eV below r²SCAN's, and its conduction-band bottom 0.19 eV above r²SCAN's, whose gap is 1.64 eV with the supercell's settings. Unless it is said below, a deep level stays put while those edges move, so its depth changes by that edge's shift.", "The level (+1/−1) takes more than one electron at once (negative U), and there the charge 0 lies 0.42 eV higher.", "At a charge of +1, it has 1 S at 1.38 Å, and one Ag atom has moved 0.8 Å away from it. At a charge of −1, it has 1 P at 1.41 Å.", "At a charge of −3 it or the atoms near it can rearrange, but the best such structure that was found misses being stable by 0.39 eV where it comes nearest: it has 1 P at 1.43 Å, and one S atom has moved 1.1 Å off its site.", "At a charge of 0 the defect can capture a hole from the valence-band top, which frees 1.69 eV. The atoms then move, by 5.5 amu^½ Å in mass-weighted distance, and give 0.53 eV to phonons, so the emission peaks at 1.16 eV. By the forces that set off that motion, the phonons' mean energy is 23 meV, and so the Huang–Rhys factor is 23. That makes the band 0.26 eV wide at half its height in the cold, and 0.40 eV at 300 K. The two states' parabolas cross 0.64 eV up, which is the classical barrier to capture without light. Any error in HSE06's gap passes into these energies. This capture is at the level (+1/0), 1.69 eV above the valence-band top and 0.85 eV below the conduction-band bottom. That isn't among the levels above, since the state at a charge of 0 misses being stable by 0.42 eV where it comes nearest. In that state, with one unpaired electron and 54% of the atoms' spin on one S and one P, it has 1 S at 1.36 Å, and one Ag atom has moved 0.8 Å away from it. Stiff modes rule the phonons' mean energy, so the Huang–Rhys factor is a lower bound. In our tests in GaN, this method's emission peaks were 0.15 to 0.9 eV too low.", "Another form of this crystal is 2 meV per atom lower, so this one may be unstable to a distortion that this supercell can't hold."]}, "run_times": {"this_property": ["Our DFT code, r²SCAN single point (8 atoms, 75 k-points): 4 s on 4 vCPUs (AMD EPYC).", "Our DFT code, HSE06 single point with band energies (8 atoms, 75 k-points, bands at 3 k-points): 39 s on 16 vCPUs (AMD EPYC).", "Our DFT code, r²SCAN single point with band energies (8 atoms, 147 k-points, bands at 4 k-points): 10 s on 4 vCPUs (AMD EPYC).", "Our DFT code, r²SCAN DFPT Γ-point phonons, permittivity and Born charges with their ground state (8 atoms, 5×5×5 k-mesh, further k-points of its own for the field's response): 34 s on 16 vCPUs (AMD EPYC).", "pydefect, finite-size charge corrections, 24 runs: 1 to 5 s each on 4 vCPUs (AMD EPYC), summing to 58 s.", "Its runs, timed or not, include those on the perfect crystal, and any on an element, but not those behind its hull of competing phases."]}}